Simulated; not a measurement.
{"material": "amorphous Ta₆₄Mg₃₆ oxide", "nominal_atomic_percent": {"Mg": 12.16, "O": 66.22, "Ta": 21.62}, "how_its_cells_were_made": "The learned potential PET-MAD-S 1.6 cooled 6 melts of about 102 atoms (starting temperature 4000 to 4500 K) at 88 to 99 K/ps, with its pressure corrected to DFT's, to 45% of their starting temperature, and then to 300 K in a few ps. VASP, in r²SCAN+rVV10 without spin, then relaxed each glass's atoms and volume at 0 K. Springs kept the hot anions from pairing. So fast a quench leaves more disorder than a real glass has, and the composition may really crystallise or unmix.", "cell": "Number 3 of 6. One cell's values scatter about the glass's.", "atoms_in_the_cell": {"Mg": 13, "O": 68, "Ta": 22}, "structure": {"method": "A learned potential's quench, last relaxed in r²SCAN+rVV10 by our DFT code.", "cubic_cell_side_angstrom": 11.237, "positions_angstrom": {"Mg": [[10.22, 8.64, 6.27], [2.8, 9.85, 1.34], [0.4, 7.76, 2.69], [2.84, 6.9, 3.95], [9.34, 7.77, 9.26], [10.83, 10.68, 3.97], [6.4, 4.55, 7.01], [4.05, 3.26, 5.94], [6.17, 5.78, 3.98], [9.6, 5.15, 5.55], [2.69, 0.96, 6.91], [4.7, 0.72, 1.02], [4.54, 4.08, 1.24]], "O": [[9.34, 9.18, 7.86], [10.69, 9.57, 2.41], [5.96, 1.34, 2.32], [1.21, 3.16, 0.48], [1.17, 5.82, 3.33], [1.62, 8.33, 1.18], [1.68, 8.57, 4.01], [3.4, 7.89, 5.8], [0.18, 10.17, 5.72], [8.09, 2.8, 3.57], [9.32, 2.94, 10.07], [10.69, 3.44, 4.7], [2.96, 5.15, 1.44], [4.54, 1.61, 7.03], [4.81, 9.28, 1.23], [5.7, 6.06, 5.86], [3.84, 2.39, 0.48], [2.54, 6.48, 10.25], [4.07, 2.24, 4.11], [9.36, 0.48, 9.21], [6.38, 11.06, 8.02], [2.54, 1.0, 8.89], [4.96, 4.94, 10.68], [9.27, 10.98, 0.44], [7.7, 9.3, 9.74], [10.61, 4.58, 8.24], [3.07, 11.23, 11.08], [10.17, 4.34, 2.35], [6.3, 7.37, 10.86], [6.09, 0.03, 11.03], [0.4, 1.19, 3.58], [6.79, 4.51, 8.99], [5.65, 4.18, 2.9], [7.43, 9.13, 1.27], [8.31, 5.49, 4.11], [11.23, 7.08, 9.22], [2.5, 0.01, 5.11], [1.73, 3.29, 3.13], [8.36, 4.54, 6.85], [3.12, 5.14, 5.17], [8.58, 5.95, 9.63], [2.05, 2.68, 5.79], [6.05, 3.19, 5.64], [7.03, 6.86, 2.51], [6.47, 9.56, 3.91], [2.76, 10.16, 7.39], [10.28, 8.43, 10.98], [0.38, 5.46, 5.74], [9.07, 9.22, 4.76], [0.55, 1.03, 10.6], [4.58, 9.42, 9.62], [9.13, 0.49, 3.68], [8.29, 11.22, 6.44], [1.65, 9.17, 9.85], [2.66, 3.57, 9.56], [6.48, 0.82, 4.96], [2.24, 5.8, 7.72], [4.57, 6.76, 8.42], [4.65, 7.3, 3.33], [9.86, 6.78, 6.83], [7.57, 2.39, 7.87], [0.92, 8.0, 6.8], [0.37, 6.02, 0.61], [3.01, 0.26, 2.39], [4.36, 4.43, 7.56], [7.65, 4.95, 0.85], [9.67, 7.25, 2.12], [9.99, 2.01, 1.42]], "Ta": [[8.74, 4.11, 8.62], [10.02, 1.36, 10.87], [5.94, 8.38, 2.56], [1.84, 9.3, 5.8], [6.11, 2.51, 3.69], [7.93, 10.65, 4.65], [6.84, 5.66, 10.56], [1.07, 7.5, 10.8], [1.38, 4.19, 4.81], [2.4, 1.31, 3.75], [8.25, 10.58, 8.34], [9.91, 2.41, 3.26], [9.39, 9.26, 1.13], [0.27, 6.16, 7.58], [1.24, 4.68, 1.63], [6.37, 1.38, 6.85], [3.61, 5.19, 9.27], [4.03, 6.35, 6.66], [2.34, 2.01, 10.63], [6.09, 9.5, 10.8], [8.76, 5.66, 2.33], [2.96, 10.32, 9.3]]}}, "density": {"method": "The volume that VASP's r²SCAN+rVV10 gave after the learned potential's quench.", "known_error": "It was 4% from the measured density (root mean square) in 45 oxide glasses and dense films.", "g_per_cm3": 6.3}, "thermal_conductivity": {"method": "Calculated by the harmonic theory of Allen and Feldman, in r²SCAN+rVV10 without spin, by our plane-wave PAW DFT code. That relaxed the cell's atoms again at its volume, to 0.003 eV/Å, and found its force constants by perturbation theory, at 500 eV and Γ. They were interpolated to 4×4×4 wavevectors, with the long-ranged forces of the Born charges. A mode's diffusivity sums its couplings to the others by the heat flux, and we gave that sum's delta function a Gaussian's standard deviation of 1.1 meV, which is four spacings of the lower half of the modes. The modes have Bose–Einstein statistics, and the structure is frozen at every temperature. Anharmonicity, the long free paths of sound waves, any electrons' heat and a film's interfaces are left out.", "known_error": "It usually reads low, and it failed its check on films. For about 55 bulk oxide glasses at room temperature, it gave a median 0.8 of the measured value, and 0.65 to 1.1 for eight in ten. About a quarter of those were measured as diffusivities, which we multiplied by our own heat capacities. For 19 oxide and nitride films the median was 0.8 too, but that range was 0.5 to 1.6, and it predicted the changes between one laboratory's films no better than assuming none. In–Zn and In–Ga–Zn oxides read 0.45 to 0.75, and no oxide of Hf or Zr could be checked. Other temperatures are nearly unchecked, and the cold values can be much lower still, as Si₃N₄'s was at 100 K.", "at_300_k_w_per_m_k": 0.719, "along_x_y_and_z_at_300_k_w_per_m_k": [0.681, 0.76, 0.715], "by_temperature_w_per_m_k": {"100 K": 0.361, "150 K": 0.5, "200 K": 0.598, "250 K": 0.668, "300 K": 0.719, "400 K": 0.783, "500 K": 0.82, "600 K": 0.843}}, "dielectric_response": {"method": "Perturbation theory in r²SCAN+rVV10 by our DFT code, on a shifted 2×2×2 mesh, with the ions' part from the harmonic modes at Γ. One soft mode can dominate that part in a cell.", "known_error": "These weren't themselves checked against measurements. In 356 oxide cells both constants were a median 2% above those of a method in VASP, whose static constant erred by about 25% against measured oxides. That one was 1.6 to 1.8 times too high for five of nine films with much La or Zr, and only 0.4 to 0.6 of the four highest measured constants, those of Nb₂O₅, SrTa₂O₆, LaLuO₃ and a bismuth borate.", "electronic_dielectric_constant": 3.7, "static_dielectric_constant": 16.4, "mean_born_charges_e": {"Mg": 2.2, "O": -2.29, "Ta": 5.77}}, "run_times": ["r²SCAN+rVV10 relaxation, perturbation theory with a field and Allen–Feldman sums in our DFT code (103 atoms): 636 s on 16 vCPUs (AMD EPYC)."]}